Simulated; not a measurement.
{"formula": "K2NaScF6", "space_group": "Fm-3m", "property": "Seebeck coefficient against doping and temperature", "of": {"carriers": "electrons"}, "method": {"name": "Boltzmann equation at a constant relaxation time, on HSE06's bands with spin–orbit coupling", "program": "The DFT code and BoltzTraP2 26.3.1", "known_error": "In our only tests with gaps over 1 eV in r²SCAN, on three oxides and TiCoSb, whose gaps reach 2.2 eV, it fell short of all 14 measured coefficients, typically by a third. Our tests had bands that were fitted to HSE06's levels at fewer k-points."}, "notes": ["Each mass is that of one parabolic band with as many electrons and the same conductivity or Seebeck coefficient. The Seebeck mass is null where no such band was found.", "While one sign of carrier conducts, the coefficient depends on how the relaxation time changes with energy, and not on its length. The second set of values has scattering in proportion to the density of states, which in doped crystals missed measurements by more, nearly always falling short, and sometimes had the wrong sign.", "The highest power factor is sought among the dopings of 10¹⁷ to 10²¹ per cm³ that give the coefficient the carriers' own sign, and leave the Fermi level within 0.5 eV of the gap.", "Doping only moves the Fermi level in the static crystal's bands, which is crude at 10²¹ per cm³. Phonon drag and polarons are left out, and whether the crystal can be so doped or so heated isn't calculated.", "The remaining notes are on the crystal's structure and ground state.", "The gap of a halide in r²SCAN is typically 25 to 35% too narrow, by our tests."], "values": {"net_doping_per_cm3": [1e+18, 1e+19, 1e+20, 1e+21], "seebeck_coefficient_microvolt_per_K": {"300 K": [-416, -224, -79, -3], "600 K": [-510, -314, -137, -34], "900 K": [-574, -378, -194, -77]}, "seebeck_coefficient_with_scattering_by_density_of_states_microvolt_per_K": {"300 K": [-370, -181, -56, 61], "600 K": [-463, -269, -104, 23], "900 K": [-527, -331, -152, -21]}, "conductivity_over_relaxation_time_1e18_per_ohm_m_s": {"300 K": [0.05, 0.5, 4.8, 24], "600 K": [0.049, 0.49, 4.8, 21], "900 K": [0.04, 0.4, 3.6, 16]}, "fermi_level_above_the_conduction_band_bottom_eV": {"300 K": [-0.06, 0.01, 0.13, 0.49], "600 K": [-0.18, -0.05, 0.12, 0.4], "900 K": [-0.33, -0.14, 0.06, 0.31]}, "conductivity_mass_in_electron_masses": {"300 K": [0.56, 0.57, 0.58, 1.2], "600 K": [0.58, 0.58, 0.59, 1.3], "900 K": [0.7, 0.71, 0.78, 1.7]}, "seebeck_mass_in_electron_masses": {"300 K": [0.55, 0.55, 0.59, null], "600 K": [0.57, 0.57, 0.58, 0.56], "900 K": [0.62, 0.63, 0.65, 0.89]}, "highest_power_factor_over_relaxation_time_1e10_W_per_m_K2_s": {"300 K": null, "600 K": 8.9, "900 K": 14}, "doping_at_that_power_factor_per_cm3": {"300 K": null, "600 K": 1e+20, "900 K": 2e+20}, "seebeck_coefficient_at_that_power_factor_microvolt_per_K": {"300 K": null, "600 K": -134, "900 K": -155}, "gap_of_these_bands_eV": 9.17}, "structure": {"cell": {"a": 8.436}, "sites": [["K", "8c", 0.25, 0.25, 0.25], ["Na", "4a", 0, 0, 0], ["Sc", "4b", 0.5, 0.5, 0.5], ["F", "24e", 0.2622, 0, 0]], "relaxed_in": "r²SCAN", "starting_structure": "a measured one from the Crystallography Open Database"}, "ground_state": {"method": "r²SCAN", "program": "dft", "energy_above_hull_meV_per_atom": 0, "magnetic_order": "none"}, "notes_on_the_results": {"notes": ["HSE06's levels were calculated at every k-point. A rough fit to them, from r²SCAN's bands, served only to choose the first of those k-points.", "The bands have a gap of 9.17 eV, against a gap of 7.90 eV in r²SCAN with spin–orbit coupling.", "Within 0.3 eV of their bottom, the conduction bands have minima at Γ (one valley).", "The sums count the calculated bands' states within 1.2 eV of the band edges, with BoltzTraP2's limit on the Fermi function's argument (fd._FD_XMAX) set to 60. For the second set, our script finds the mean squared velocity at each energy in bins of 0.005 meV, on up to eight randomly shifted k-meshes.", "BoltzTraP2 interpolated the bands from 32 k-points that symmetry leaves distinct, and misses further points near the edges by about 1 meV. As a check, the sums were repeated with those further points in the interpolation, with other random shifts. That changes the given tables of Seebeck coefficients and conductivities by 8% or less, with a coefficient's size taken as at least 86 μV/K and at most 500. Any that it changes by over 10%, or doesn't give, is null, as is an axis's coefficient wherever its conductivity is. So is any mass or power factor that rests on one, or itself changes by over 10%, or whose best doping isn't settled."]}, "run_times": {"this_property": ["r²SCAN+SOC single point with band energies, 2 runs (10 atoms, 4×4×4 k-mesh): 7 s (bands at 38 k-points) and 8 s (bands at 20 k-points) on 16 vCPUs (AMD EPYC).", "r²SCAN+SOC single point with band energies, 4 runs (10 atoms, 4×4×4 k-mesh): from 9 s (bands at 1 k-point) to 14 s (bands at 4 k-points) on 4 vCPUs (Intel Xeon), summing to 48 s.", "Gaussian-process model of a hybrid's correction to the bands, 4 runs: 1 to 2 s each on 4 vCPUs, summing to 7 s.", "HSE06+SOC single point with band energies, 3 runs (10 atoms, 3×3×3 k-mesh, light settings): from 29 s (bands at 7 k-points) to 53 s (bands at 28 k-points) on 16 vCPUs (AMD EPYC), summing to 2.0 min.", "HSE06+SOC single point with band energies (10 atoms, 3×3×3 k-mesh, bands at 79 k-points, light settings): 2.4 min on 16 vCPUs (Intel Xeon).", "BoltzTraP2, band interpolation and Boltzmann transport, 2 runs (10 atoms, 15 bands): 29 s (32 irreducible k-points) and 39 s (60 irreducible k-points) on 4 vCPUs (AMD EPYC).", "BoltzTraP2, band interpolation and search for valleys (10 atoms, 15 bands, 32 irreducible k-points): 4 s on 4 vCPUs (AMD EPYC).", "Together these used 83 vCPU-minutes."]}}